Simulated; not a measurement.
{"formula": "Rb2KHfOF5", "space_group": "I4mm", "property": "effective masses", "method": {"name": "r²SCAN without spin–orbit coupling or phonons, as the bare bands' conductivity masses, averaged over each edge's carriers at 300 K", "program": "The DFT code and BoltzTraP2 26.3.1", "known_error": "We have no test on bands as narrow as its holes', whose masses depend strongly on the functional, and whose real carriers often hop as small polarons, while in our tests the electrons' masses of 12 semiconductors were 8% off HSE06's."}, "notes": ["A carrier's mass is the harmonic mean over directions.", "The distance to the next band is the least at one k-point, among the states within 0.1 eV of the edge.", "The remaining notes are on the crystal's structure and ground state.", "The gap of a halide in r²SCAN is typically 25 to 35% too narrow, by our tests."], "values": {"electron_mass_mₑ": 0.53, "electron_masses_by_direction_mₑ": {"in the ab plane": 0.54, "along c": 0.53}, "electron_density_of_states_mass_mₑ": 0.53, "effective_density_of_conduction_states_at_300_K_per_cm3": 9.6e+18, "conduction_bottom_at": "Γ", "distance_to_the_next_conduction_band_eV": 1.09, "hole_mass_mₑ": 9.2, "hole_masses_by_direction_mₑ": {"in the ab plane": 8.2, "along c": 12}, "hole_density_of_states_mass_mₑ": 14, "effective_density_of_valence_states_at_300_K_per_cm3": 1.3e+21, "valence_top_at": "Γ", "distance_to_the_next_valence_band_eV": 0.0}, "structure": {"cell": {"a": 6.41, "c": 9.229}, "sites": [["Rb", "4b", 0, 0.5, 0], ["K", "2a", 0, 0, 0.2353], ["Hf", "2a", 0, 0, 0.7519], ["O", "2a", 0, 0, 0.9542], ["F", "2a", 0, 0, 0.5143], ["F", "8c", 0.2231, 0.2231, 0.7237]], "relaxed_in": "r²SCAN", "starting_structure": "a calculated one from the Alexandria database"}, "ground_state": {"method": "r²SCAN", "program": "dft", "energy_above_hull_meV_per_atom": 38, "magnetic_order": "none"}, "notes_on_the_results": {"notes": ["Two bands meet at the valence top, to within 5 meV."]}, "run_times": {"this_property": ["r²SCAN single point with band energies, 2 runs (10 atoms, 75 k-points): 9 s (bands at 40 k-points) and 9 s (bands at 51 k-points) on 4 vCPUs.", "r²SCAN single point with band energies, 3 runs (10 atoms, 75 k-points): from 17 s (bands at 320 k-points) to 48 s (bands at 206 k-points) on 16 vCPUs (Intel Xeon), summing to 1.7 min.", "BoltzTraP2, band interpolation and Boltzmann transport (10 atoms, 4 bands, 273 irreducible k-points): 6 s on 4 vCPUs (Intel Xeon).", "Together these used 29 vCPU-minutes."]}}